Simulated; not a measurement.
{"formula": "Y3IrAl3SnSi", "space_group": "P-6", "property": "plasma frequency and Fermi velocity", "method": {"name": "r²SCAN", "program": "The DFT code and BoltzTraP2 26.3.1", "known_error": "In our tests on 28 metals, its plasma frequencies missed the measured ones by 13% in the median and were mostly too high, most of all in the magnets Fe and FeSn, at 1.7 and 2.6 times the measured."}, "notes": ["BoltzTraP2 interpolated the bands from 144 irreducible k-points. The sums over the Fermi surface are at 300 K, without spin–orbit coupling. The plasma frequency is Drude's, unscreened. All electrons are taken to have one mean free path λ, which isn't calculated. Correlations that make electrons heavier are left out."], "values": {"plasma_frequency_eV": 2.85, "rms_fermi_velocity_1e5_m_per_s": 5.11, "resistivity_times_mean_free_path_1e-16_ohm_m2": 31.9, "lowest_plasma_frequency_eV": 2.7, "highest_plasma_frequency_eV": 3.14, "resistivity_times_mean_free_path_along_best_axis_1e-16_ohm_m2": 23.3, "resistivity_times_mean_free_path_along_worst_axis_1e-16_ohm_m2": 39.0}, "structure": {"cell": {"a": 7.063, "c": 4.273}, "sites": [["Y", "3j", 0.4144, 0.0117, 0], ["Ir", "1a", 0, 0, 0], ["Al", "3k", 0.2289, 0.2194, 0.5], ["Sn", "1d", "1/3", "2/3", 0.5], ["Si", "1f", "2/3", "1/3", 0.5]], "relaxed_in": "r²SCAN", "starting_structure": "a calculated one from the Open Quantum Materials Database"}, "ground_state": {"method": "r²SCAN", "program": "dft", "energy_above_hull_meV_per_atom": 35, "magnetic_order": "none"}, "notes_on_the_results": {"notes": ["The plasma frequency is 2.70 eV in the ab plane and 3.14 along c, with a root mean square of 2.85. On their own k-mesh, these sums have 0.24 states per eV and atom at the Fermi level.", "The resistivity times λ is 39.0 × 10⁻¹⁶ Ω m² in the ab plane and 23.3 along c, with a harmonic mean of 31.9."]}, "run_times": {"this_property": ["r²SCAN single point with band energies (9 atoms, 324 k-points, bands at 54 k-points): 25 s on 4 vCPUs (AMD EPYC).", "r²SCAN single point with band energies, 2 runs (9 atoms, 324 k-points): 11 s (bands at 144 k-points) and 16 s (bands at 320 k-points) on 16 vCPUs (AMD EPYC).", "BoltzTraP2, band interpolation and Boltzmann transport, 2 runs (9 atoms, 5 bands): 4 s (54 irreducible k-points) and 4 s (144 irreducible k-points) on 4 vCPUs (AMD EPYC).", "Together these used 9.4 vCPU-minutes."]}}